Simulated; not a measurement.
{"formula": "MnRh5Pt2", "space_group": "I4/mmm", "property": "magnetic ground state among collinear orders", "method": {"name": "r²SCAN", "program": "dft", "known_error": "On metals of V to Ni other than oxides and halides in our tests, it told rightly whether a magnet has a net moment or is an antiferromagnet in 82 of 96, made strong magnets' net moments 14% too large on average, and gave moments to 13 of 22 that have no magnetic order. Its competing phases and elements may have used any of our builds. Put on one zero, their energies agreed within 0.13 meV per atom in nine of ten, but about one magnetic run in fifty ended in another state."}, "notes": ["The moments are spins alone, and a site's is that within a sphere whose radius is about 0.4 of its atom's shortest bond.", "A label such as Rh2 counts that element's sites, in the structure's order.", "The values with spin–orbit coupling rest on a further run, with no atom moved and the spins started along c. All the others leave it out.", "Plain r²SCAN's moments in the antiferromagnetic metals that we tested were about right where the measured ones are large, but 1 to 2 μB too high where those are about 2 μB or less. Plain r²SCAN also gives moments, small or large, to many metals that have no magnetic order."], "caution": "Some of these results are doubtful; see the notes after them.", "structure": {"cell": {"a": 3.831, "c": 15.361}, "sites": [["Mn", "2a", 0, 0, 0], ["Rh", "2b", 0, 0, 0.5], ["Rh", "8g", 0, 0.5, 0.1208], ["Pt", "4e", 0, 0, 0.2511]], "relaxed_in": "r²SCAN", "starting_structure": "a calculated one from the Alexandria database"}, "values": {"magnetic_order": "antiferromagnetic", "kind_of_order_is_decided_in_this_method": false, "net_moment_μB_per_formula_unit": 0.0, "site_moments_μB": {"Mn": [3.64, -3.64], "Rh2": [0.07, -0.07, 0.04, -0.04]}, "with_spin_orbit": {"sizes_of_spin_moments_μB": {"Mn": 3.65}}, "without_it_on_the_same_k_points": {"sizes_of_spin_moments_μB": {"Mn": 3.64}}, "list_of_orders": [{"order": "parallel spins", "energy_meV_per_magnetic_atom": 0}, {"order": "the ground state's order (spins opposed in half of the Mn–Mn pairs at 3.83 Å, all at 5.41 Å and half at 8.17 Å)", "energy_meV_per_magnetic_atom": 7.9}, {"order": "spins opposed in all of the Mn–Mn pairs at 3.83 Å, none at 5.41 Å and half at 8.17 Å", "energy_meV_per_magnetic_atom": 13.4}, {"order": "spins opposed in half of the Mn–Mn pairs at 3.83 Å, half at 5.41 Å and 1/4 at 8.17 Å", "energy_meV_per_magnetic_atom": 30}]}, "ground_state": {"method": "r²SCAN", "program": "dft", "energy_above_hull_meV_per_atom": 91}, "notes_on_the_results": {"notes": ["By their coarse meshes of k-points, the list's energies can be several meV off.", "The magnetic order is undecided, since the lowest states are too close to rank with confidence. One of them has a net moment of 2.0 μB per formula unit, and the values are for another. Spins are opposed in half of the Mn–Mn pairs at 3.83 Å and in all at 5.42 Å. The spins form alternating (101) layers, 3.7 Å apart.", "This is the lowest state found from six collinear starts. The list's distances and energies, per Mn, are from rougher runs with fewer k-points, on the structure relaxed from parallel spins. With the two compared states relaxed and with the full k-points, this state lies 0.9 meV per Mn below parallel spins. The list leaves out further states, from +47 up."]}}